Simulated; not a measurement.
{"material": "amorphous SiO₂/largely crystalline HfO₂ with an oxide layer of 50% Ag and 50% Sn", "family": "dipole layers between amorphous silica and largely crystalline hafnia", "design": {"dopant": "Ag", "codopant": "Sn", "share": 50}, "added_cations_1e14_per_cm2": {"Ag": 3.63, "Sn": 3.63}, "method": "Learned potentials made this structure. NEP89 quenched the two films, and PET-MAD relaxed them, and then, with every mass set to 25 u, melted the middle of the stack at 5000 K, held it at 3200 K for 4.5 ps, cooled it to 1400 K in 9 ps and then to 100 K, and relaxed it. r²SCAN at 500 eV (PAW, Γ point, dipole correction) then relaxed it for up to 12 steps, towards 0.12 eV/Å. Atoms tagged 0 stayed where the potentials put them, and those tagged 2 moved as one body. The undoped stacks' and crystalline oxides' values were calculated beforehand in the DFT code, with the same PAW files. A threshold shift is the vacuum step of a blank, which is the same stack with a layer of HfO₂, less this stack's.", "check_against_measurements": "This method missed its check: for six elements, differences between mean shifts were 0.32 V off, where 0.25 was allowed and predicting no change gives 0.44. That supports a large change's direction, and not its size. The other quantities are unchecked. No measured shift was compared for Ag. No measured shift was compared for Sn.", "limits": "There is no silicon channel, gate metal or fixed charge, and the layer was put at the interface by hand. The potentials have no explicit long-range electrostatics. PET-MAD's energies favour large dipoles more than r²SCAN's do, so it probably exaggerates differences between layers. The slab's free faces can set its gap. The melt's height is fixed by an assumed volume for each oxide, which the added thickness mostly repeats.", "note": "This is one small glass. Its step scatters from glass to glass by 0.6 to 1.2 V, depending on the layer, so only the mean of many is a prediction. A state's shares are as the DFT code divides it among the atoms, and another division would give other shares.", "zero_of_the_shifts": "The blank only adds HfO₂ to HfO₂, which should shift nothing, yet its vacuum step lies 0.26 ± 0.05 V from that of the stack with no layer, for an unknown cause. So the zero of these shifts is unsure by about that much, and those from the blank were mostly more negative than the measured ones.", "threshold_shift_of_all_cells_V": {"mean": -0.548, "standard_error": 0.089, "cells": 108, "mean_from_the_stack_with_no_layer": -0.274}, "r2SCAN": {"vacuum_step_hafnia_less_silica_eV": -0.759, "slab_gap_eV": 1.828, "highest_filled_state_shares": {"O": 0.41, "Si": 0.0, "Hf": 0.03, "Sn": 0.01, "Ag": 0.55}, "lowest_empty_state_shares": {"O": 0.44, "Si": 0.01, "Hf": 0.03, "Sn": 0.12, "Ag": 0.39}, "threshold_shift_V": -0.656, "largest_force_left_eV_per_angstrom": 1.356, "dopants": {"Ag": {"effective_coordination_number": 3.25, "oxygen_bond_angstrom": 2.322, "share_of_its_oxygens_on_Si": 0.15, "share_of_its_oxygens_on_Hf": 0.85}, "Sn": {"effective_coordination_number": 4.43, "oxygen_bond_angstrom": 1.978, "share_of_its_oxygens_on_Si": 0.33, "share_of_its_oxygens_on_Hf": 0.47}}, "Si_O_Si_bridges": 46, "oxygens_on_one_Si": 5, "O_O_bonds": 0}, "structure_from_the_learned_potentials": {"cell_angstrom": [10.5, 10.5, 29.0], "elements": "O O O O O Si Si O Si Si Si O Si Si O O O Si O Si Si O O Si Si Si O O O O O Si O O O O O O O O Si O O O Si O O O O O O O O Si O O O Si Si O Si Si Si O Si O Si O O O O O Hf O O O Hf O Hf O O O O O O O Hf O O O Hf Hf O O O O Hf O O O O O O Hf Hf O Hf O Hf O O Hf O O Hf Hf O O Hf O Hf O Hf O Hf O Hf O O Hf O Hf O O Hf O O O O O O O Hf Hf O Sn O Ag O O O Ag O Ag O Ag O Sn Sn Sn O O", "tags": "101011000000111100101101001100010011001110100001010111001011010010110110211222221212112212212221212111111112222111222112211211122212121221211211111111111111111111", "positions_angstrom": [[10.079, 7.715, 11.239], [6.463, 9.793, 5.408], [8.527, 5.703, 12.26], [7.145, 3.904, 5.789], [6.137, 4.588, 12.538], [0.149, 0.933, 9.171], [5.062, 9.721, 6.246], [4.737, 3.018, 6.332], [2.286, 0.317, 6.325], [1.471, 7.931, 7.594], [6.609, 5.971, 8.681], [3.157, 4.156, 8.062], [2.331, 5.731, 11.914], [9.934, 6.121, 11.449], [1.223, 8.15, 9.192], [3.421, 4.714, 12.53], [5.326, 6.929, 8.306], [5.747, 4.28, 6.523], [2.621, 7.156, 12.671], [3.699, 2.698, 7.521], [0.527, 8.82, 10.49], [6.073, 2.283, 11.027], [3.79, 0.089, 5.689], [4.725, 4.036, 13.244], [8.681, 3.822, 6.356], [6.807, 9.943, 8.675], [9.913, 2.29, 9.861], [4.204, 8.734, 11.503], [4.597, 8.189, 6.136], [6.177, 4.528, 8.074], [0.676, 4.201, 8.7], [3.176, 1.689, 9.825], [8.748, 3.639, 7.976], [8.982, 10.395, 5.468], [0.726, 5.484, 12.23], [6.686, 5.968, 10.302], [1.889, 9.407, 7.037], [8.011, 6.479, 7.96], [1.77, 0.911, 9.404], [7.56, 0.777, 9.185], [2.159, 4.357, 9.323], [4.516, 2.015, 8.74], [4.608, 2.4, 13.115], [9.978, 0.842, 7.685], [9.97, 1.032, 6.069], [5.452, 10.163, 7.785], [8.366, 7.775, 5.646], [2.57, 3.118, 10.31], [2.732, 6.909, 7.342], [1.637, 9.305, 11.548], [0.962, 0.732, 5.461], [2.951, 9.57, 13.857], [3.795, 0.911, 11.08], [2.877, 8.799, 12.458], [9.45, 2.54, 5.709], [2.49, 1.681, 7.199], [6.58, 8.228, 12.66], [7.912, 9.303, 5.987], [5.778, 9.046, 11.54], [6.415, 9.121, 10.049], [9.066, 6.73, 6.7], [7.278, 4.955, 11.419], [4.341, 6.862, 6.997], [4.889, 5.607, 6.092], [5.079, 1.438, 11.918], [9.337, 5.275, 6.019], [9.641, 3.958, 9.3], [5.885, 0.064, 12.323], [0.046, 7.358, 7.03], [2.412, 5.666, 10.277], [9.723, 5.454, 10.014], [7.828, 9.237, 7.62], [9.725, 9.172, 22.052], [4.286, 5.559, 19.966], [4.114, 4.07, 17.836], [0.337, 0.422, 21.773], [7.056, 7.422, 23.143], [5.905, 2.172, 23.582], [4.465, 2.17, 22.063], [3.097, 9.164, 23.525], [7.518, 8.272, 15.568], [0.652, 5.672, 23.588], [9.412, 9.164, 19.869], [5.905, 5.675, 23.582], [1.905, 5.616, 19.054], [9.25, 2.205, 19.86], [7.057, 3.923, 23.148], [3.095, 5.667, 23.536], [4.372, 9.21, 19.957], [0.338, 3.92, 21.776], [9.722, 2.172, 22.055], [3.276, 7.534, 19.438], [3.06, 0.42, 21.577], [5.585, 3.92, 21.767], [3.096, 2.162, 23.541], [6.882, 3.635, 18.234], [9.723, 5.672, 22.051], [4.131, 2.129, 19.863], [0.653, 2.169, 23.592], [7.092, 1.062, 14.855], [6.631, 0.708, 18.812], [6.379, 6.165, 16.635], [4.445, 7.031, 17.879], [3.292, 3.377, 16.144], [0.654, 5.67, 17.538], [8.843, 2.261, 12.445], [0.405, 8.891, 17.831], [5.586, 7.418, 21.757], [4.468, 5.668, 22.062], [3.062, 7.408, 21.577], [8.344, 2.176, 23.52], [8.376, 7.363, 19.442], [9.678, 4.254, 17.677], [7.132, 5.76, 19.554], [1.805, 7.417, 23.162], [1.803, 3.917, 23.168], [8.313, 3.922, 21.563], [1.292, 7.444, 16.714], [3.417, 10.473, 15.751], [8.312, 0.426, 21.563], [7.054, 0.423, 23.146], [9.626, 5.676, 19.971], [0.702, 1.598, 16.858], [8.344, 9.173, 23.513], [5.642, 5.322, 18.29], [1.798, 4.711, 16.158], [8.462, 0.423, 19.378], [3.06, 3.91, 21.584], [0.654, 9.17, 23.59], [4.47, 9.168, 22.054], [1.772, 2.763, 18.12], [1.805, 0.418, 23.164], [1.649, 8.603, 19.234], [0.341, 7.423, 21.768], [8.502, 4.075, 19.356], [5.905, 9.172, 23.576], [8.345, 5.676, 23.515], [9.835, 0.31, 17.82], [8.315, 7.42, 21.561], [7.048, 8.485, 18.441], [5.211, 9.434, 15.254], [5.583, 0.422, 21.761], [2.94, 3.839, 19.443], [5.886, 8.172, 16.879], [1.563, 10.233, 16.681], [8.927, 1.28, 14.12], [4.3, 1.52, 16.874], [6.768, 2.247, 16.619], [4.167, 9.555, 17.456], [10.15, 10.137, 10.036], [2.252, 1.794, 15.427], [2.336, 6.892, 14.926], [4.565, 4.242, 14.828], [8.095, 4.824, 16.199], [8.801, 9.94, 13.477], [8.023, 6.708, 14.19], [9.927, 2.212, 15.472], [6.929, 9.589, 14.198], [4.66, 0.484, 18.807], [7.969, 1.839, 10.754], [9.655, 7.251, 17.892], [8.051, 3.832, 10.452]]}, "structure_after_r2SCAN": {"cell_angstrom": [10.5, 10.5, 29.0], "elements": "O O O O O Si Si O Si Si Si O Si Si O O O Si O Si Si O O Si Si Si O O O O O Si O O O O O O O O Si O O O Si O O O O O O O O Si O O O Si Si O Si Si Si O Si O Si O O O O O Hf O O O Hf O Hf O O O O O O O Hf O O O Hf Hf O O O O Hf O O O O O O Hf Hf O Hf O Hf O O Hf O O Hf Hf O O Hf O Hf O Hf O Hf O Hf O O Hf O Hf O O Hf O O O O O O O Hf Hf O Sn O Ag O O O Ag O Ag O Ag O Sn Sn Sn O O", "tags": "101011000000111100101101001100010011001110100001010111001011010010110110211222221212112212212221212111111112222111222112211211122212121221211211111111111111111111", "positions_angstrom": [[10.131, 7.596, 11.21], [6.463, 9.793, 5.408], [8.569, 5.589, 12.279], [7.145, 3.904, 5.789], [6.176, 4.43, 12.418], [0.179, 0.872, 9.167], [5.062, 9.721, 6.246], [4.737, 3.018, 6.332], [2.286, 0.317, 6.325], [1.471, 7.931, 7.594], [6.609, 5.971, 8.681], [3.157, 4.156, 8.062], [2.362, 5.588, 11.922], [9.974, 6.017, 11.463], [1.243, 8.135, 9.189], [3.44, 4.527, 12.513], [5.326, 6.929, 8.306], [5.747, 4.28, 6.523], [2.691, 6.993, 12.61], [3.699, 2.698, 7.521], [0.545, 8.753, 10.516], [6.148, 2.03, 11.109], [3.79, 0.089, 5.689], [4.8, 3.876, 13.137], [8.681, 3.822, 6.356], [6.807, 9.943, 8.675], [9.966, 2.242, 9.836], [4.188, 8.528, 11.26], [4.597, 8.189, 6.136], [6.177, 4.528, 8.074], [0.676, 4.201, 8.7], [3.19, 1.619, 9.818], [8.748, 3.639, 7.976], [8.982, 10.395, 5.468], [0.752, 5.329, 12.218], [6.751, 5.905, 10.28], [1.889, 9.407, 7.037], [8.011, 6.479, 7.96], [1.8, 0.816, 9.37], [7.58, 0.763, 9.165], [2.157, 4.302, 9.319], [4.516, 2.015, 8.74], [4.649, 2.22, 13.128], [9.978, 0.842, 7.685], [9.97, 1.032, 6.069], [5.452, 10.163, 7.785], [8.366, 7.775, 5.646], [2.54, 3.033, 10.275], [2.732, 6.909, 7.342], [1.657, 9.199, 11.59], [0.962, 0.732, 5.461], [3.285, 9.361, 13.707], [3.809, 0.817, 11.053], [2.964, 8.585, 12.349], [9.45, 2.54, 5.709], [2.49, 1.681, 7.199], [6.612, 7.856, 12.352], [7.912, 9.303, 5.987], [5.752, 8.835, 11.415], [6.446, 9.05, 9.971], [9.066, 6.73, 6.7], [7.342, 4.886, 11.38], [4.341, 6.862, 6.997], [4.889, 5.607, 6.092], [5.107, 1.194, 11.948], [9.337, 5.275, 6.019], [9.654, 3.888, 9.298], [5.814, -0.232, 12.315], [0.046, 7.358, 7.03], [2.446, 5.568, 10.29], [9.683, 5.367, 10.03], [7.828, 9.237, 7.62], [10.596, 8.237, 21.72], [5.191, 4.665, 19.624], [4.891, 3.36, 17.448], [1.209, -0.513, 21.44], [7.928, 6.486, 22.811], [6.776, 1.236, 23.25], [5.337, 1.235, 21.73], [3.968, 8.228, 23.192], [8.111, 7.83, 15.314], [1.524, 4.737, 23.256], [10.309, 8.253, 19.565], [6.777, 4.74, 23.25], [2.693, 4.714, 19.12], [9.956, 1.246, 19.555], [7.928, 2.987, 22.816], [3.967, 4.731, 23.204], [5.276, 8.162, 19.668], [1.21, 2.985, 21.443], [10.593, 1.237, 21.723], [3.862, 6.617, 19.037], [3.931, -0.515, 21.245], [6.457, 2.985, 21.434], [3.968, 1.227, 23.209], [7.687, 2.874, 17.879], [10.595, 4.737, 21.719], [4.997, 1.284, 19.568], [1.524, 1.234, 23.26], [7.414, 0.346, 14.594], [7.294, -0.032, 18.587], [7.368, 5.589, 16.454], [5.327, 6.327, 17.617], [3.764, 2.68, 15.881], [1.32, 4.828, 17.697], [9.039, 1.902, 12.435], [1.322, 8.221, 17.924], [6.458, 6.483, 21.425], [5.339, 4.733, 21.73], [3.934, 6.473, 21.244], [9.215, 1.24, 23.188], [9.179, 6.505, 19.092], [10.605, 3.044, 17.516], [7.961, 4.932, 19.246], [2.676, 6.482, 22.829], [2.675, 2.982, 22.836], [9.184, 2.987, 21.231], [2.619, 6.653, 17.41], [3.944, 9.874, 15.602], [9.184, -0.509, 21.231], [7.925, -0.513, 22.813], [10.483, 4.753, 19.516], [1.145, 1.058, 16.78], [9.215, 8.237, 23.181], [6.465, 4.562, 17.942], [2.3, 4.078, 16.151], [9.118, -0.568, 19.062], [3.932, 2.974, 21.252], [1.525, 8.234, 23.257], [5.341, 8.233, 21.722], [2.606, 1.972, 17.929], [2.677, -0.517, 22.831], [2.541, 8.117, 19.38], [1.212, 6.487, 21.435], [9.259, 3.105, 19.066], [6.777, 8.237, 23.243], [9.216, 4.74, 23.183], [10.461, -0.496, 17.575], [9.186, 6.484, 21.228], [7.989, 7.925, 18.267], [5.583, 8.512, 15.029], [6.455, -0.513, 21.428], [3.862, 2.994, 19.154], [6.674, 7.621, 16.708], [2.282, 9.602, 16.742], [9.248, 0.644, 13.896], [4.914, 0.972, 16.199], [7.182, 1.384, 16.457], [4.97, 9.009, 17.253], [10.177, 10.085, 10.05], [2.514, 1.204, 15.314], [3.817, 6.116, 15.523], [4.825, 4.104, 14.722], [9.031, 3.357, 15.678], [9.002, 9.454, 12.991], [8.152, 5.622, 14.469], [10.281, 1.488, 15.284], [7.244, 8.925, 13.915], [5.4, -0.512, 18.882], [8.038, 1.718, 10.782], [10.542, 6.49, 17.569], [8.078, 3.694, 10.489]]}, "run_times": ["melt and quench of 2 cells with the learned potential PET-MAD, 64 runs (162 atoms): 2,588 to 4,811 s each on 4 vCPUs (AMD EPYC, Intel Xeon).", "r²SCAN relaxation, 127 runs (162 atoms): 123 to 1,212 s each on 16 vCPUs (AMD EPYC, Intel Xeon).", "HSE06 single point, 3 runs (162 atoms): 427 to 565 s each on 16 vCPUs (AMD EPYC)."]}